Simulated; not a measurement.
{"material": "amorphous Hf₅₁Nb₂₈Si₁₆Al₅ oxide", "family": "amorphous high-κ oxides", "design": {"base": "Hf", "second": "Al", "second_percent": 5, "third": "Si", "third_percent": 16, "fourth": "Nb", "fourth_percent": 28, "nitrogen": 0}, "nominal_atomic_percent": {"Al": 1.61, "Hf": 16.37, "Nb": 8.99, "O": 67.9, "Si": 5.14}, "method": "One cell of this glass, which learned potentials quenched from the melt and DFT then relaxed. One cell's values scatter about the glass's. Springs kept the hot anions from pairing. So fast a quench leaves more disorder than a real glass has, and the composition may really crystallise or unmix. VASP then calculated the cells in r²SCAN+rVV10 at one k-point, without spin. A cell counts as relaxed if no force is over 0.15 eV/Å. A learned potential proposes how the ions follow a strain or a field, and directions in which it slides are pinned. That can leave one cell's modulus a fifth too high. The moduli are Voigt's averages, an upper bound. Neighbours are counted within 1.32 times the cation's usual distance to its three nearest anions, and their means are over the cations. The mean bond length averages each kind of bond's median. The formation energy is from the elements' crystals and molecules, whose runs had their own cutoff and k-meshes, with no correction. The electrons' responses are plain r²SCAN's. The spectrum is of independent electrons on a finer mesh, with the empty bands raised by HSE06's shift. Tauc's line is fitted where α is 30,000 to 200,000 per cm, and no gap is given where it ends well below the cells' lowest transitions. The index is at 633 nm, from ε∞ in a finite field, with that spectrum's dispersion.", "check_against_measurements": {"summary": "Against measurements on dense films and bulk glasses of oxides and oxynitrides, this method's mean error, and its root-mean-square error in a change, were: density 1% low and 5% (45 cases); Young's modulus 18% low and 21% (29 cases); index 1% high and 3% (34 cases); dielectric constant κ 3% low and 37% (76 cases); Tauc gap 13% low and 23% (31 cases, and 1 with no value). Over amorphous materials of all sorts, they were 1% high and 2% for 50 bond lengths, and 1% high and 13% for 53 coordination numbers. No formation energy or thermal conductivity was compared.", "properties": {"density": {"bar": "met", "least_change_taken_as_resolved": "12%"}, "Young's modulus": {"bar": "missed, with an error in a change of 21% (23% among films), against a bar of 11% and 64% for predicting no change", "least_change_taken_as_resolved": "26%"}, "refractive index": {"bar": "missed, with an error in a change of 4.1% among films, against a bar of 3.5% and 19% for predicting no change", "least_change_taken_as_resolved": "7%"}, "dielectric constant κ": {"bar": "missed, with an error in a change of 37% (45% among films), against a bar of 15% and 90% for predicting no change", "least_change_taken_as_resolved": "57%"}, "Tauc gap": {"bar": "missed, with an error in a change of 23%, against a bar of 9% and 39% for predicting no change", "least_change_taken_as_resolved": "26%"}, "mean bond length": {"bar": "missed, with an error in a change of 2.7% among films, against a bar of 2% and 22% for predicting no change", "least_change_taken_as_resolved": "4%"}, "mean coordination number": {"bar": "missed, with an error in a change of 13% (15% among films), against a bar of 10% and 69% for predicting no change", "least_change_taken_as_resolved": "17%"}}}, "atoms_in_the_cell": {"Al": 1, "Hf": 16, "Nb": 9, "O": 66, "Si": 5}, "density_g_per_cm3": 6.553, "youngs_modulus_gpa": 118.723, "mean_coordination": 5.774, "mean_bond_length_angstrom": 2.019, "formation_energy_ev_per_atom": -3.316, "static_dielectric_constant": 15.616, "refractive_index": 2.031, "tauc_gap_ev": 4.462, "bulk_modulus_gpa": 96.353, "shear_modulus_gpa": 45.852, "electronic_dielectric_constant": 3.982, "hse06_gap_between_levels_at_gamma_ev": 4.546, "failures": [], "structure_from_the_learned_potential": {"cubic_cell_side_angstrom": 10.732, "positions_angstrom": {"Al": [[0.585, 6.869, 1.164]], "Hf": [[7.0, 9.91, 7.231], [6.762, 6.869, 7.467], [7.948, 4.55, 5.593], [3.951, 9.648, 5.599], [0.001, 5.704, 7.406], [7.801, 10.316, 1.717], [8.489, 4.89, 9.613], [6.88, 1.063, 4.557], [8.17, 6.473, 1.887], [3.682, 7.67, 8.157], [3.138, 5.203, 5.75], [0.726, 8.874, 7.563], [0.62, 3.613, 4.794], [3.385, 2.462, 10.535], [5.345, 6.838, 4.024], [9.245, 8.538, 10.021]], "Nb": [[3.161, 8.85, 2.709], [8.773, 1.391, 9.375], [0.31, 1.762, 1.496], [5.351, 3.952, 7.987], [1.501, 9.928, 10.471], [8.525, 3.341, 2.549], [0.714, 7.34, 4.122], [5.175, 3.926, 2.679], [4.938, 7.825, 0.338]], "O": [[7.333, 7.574, 3.556], [3.639, 0.009, 2.647], [4.808, 8.881, 3.941], [7.931, 2.761, 4.518], [1.346, 5.678, 0.205], [10.557, 1.89, 5.334], [0.797, 10.7, 1.515], [1.436, 5.591, 4.273], [3.069, 9.089, 0.765], [5.338, 8.494, 6.932], [8.538, 4.482, 1.038], [7.894, 2.94, 9.712], [7.287, 0.571, 8.55], [7.987, 10.076, 3.82], [8.36, 4.976, 3.563], [5.094, 2.364, 4.255], [10.657, 10.025, 9.213], [6.22, 0.602, 2.697], [4.987, 2.606, 9.096], [3.309, 0.818, 5.626], [2.301, 0.801, 9.963], [0.255, 8.359, 0.329], [6.493, 5.343, 8.914], [1.924, 2.543, 1.253], [6.489, 6.984, 0.528], [10.532, 3.194, 2.877], [10.632, 10.239, 6.45], [6.164, 5.53, 2.544], [2.701, 8.995, 6.95], [8.975, 6.578, 10.61], [4.274, 7.308, 2.197], [2.932, 4.103, 9.421], [2.159, 8.739, 9.174], [1.446, 4.43, 6.558], [4.36, 4.975, 4.133], [6.553, 6.031, 5.583], [4.091, 3.38, 6.473], [6.777, 3.459, 6.915], [0.683, 7.337, 6.086], [2.562, 3.12, 4.52], [4.137, 3.888, 1.235], [8.539, 10.547, 10.601], [10.297, 1.989, 10.593], [7.604, 8.401, 8.571], [9.76, 1.666, 7.803], [1.681, 7.576, 2.398], [7.835, 8.454, 6.0], [4.525, 5.797, 7.444], [10.198, 6.51, 2.478], [8.454, 5.745, 7.426], [6.689, 2.97, 2.141], [2.097, 8.973, 4.314], [8.484, 8.513, 1.374], [8.267, 0.509, 6.066], [10.227, 7.544, 8.402], [3.73, 7.067, 5.351], [9.907, 4.748, 5.697], [8.88, 1.383, 2.134], [4.768, 1.286, 0.61], [3.717, 6.553, 10.085], [9.817, 8.305, 4.241], [1.96, 6.289, 8.315], [5.758, 9.597, 1.151], [10.253, 4.554, 8.913], [4.955, 8.618, 9.376], [5.743, 0.063, 5.869]], "Si": [[4.96, 0.218, 1.733], [9.851, 0.895, 6.362], [2.4, 5.574, 9.757], [3.761, 2.295, 5.237], [8.253, 8.591, 4.446]]}}, "structure_relaxed_by_dft": {"cubic_cell_side_angstrom": 10.76, "positions_angstrom": {"Al": [[0.544, 6.924, 1.171]], "Hf": [[7.031, 9.951, 7.229], [6.794, 6.907, 7.479], [7.977, 4.585, 5.586], [3.987, 9.642, 5.619], [10.741, 5.735, 7.403], [7.814, 10.33, 1.707], [8.517, 4.901, 9.651], [6.904, 1.067, 4.55], [8.168, 6.483, 1.892], [3.679, 7.681, 8.172], [3.154, 5.235, 5.791], [0.74, 8.908, 7.578], [0.63, 3.635, 4.786], [3.377, 2.482, 10.573], [5.367, 6.852, 4.042], [9.25, 8.561, 10.029]], "Nb": [[3.17, 8.861, 2.71], [8.857, 1.384, 9.397], [0.318, 1.745, 1.544], [5.402, 3.979, 7.989], [1.495, 9.949, 10.495], [8.527, 3.347, 2.559], [0.726, 7.362, 4.136], [5.157, 3.937, 2.7], [4.922, 7.811, 0.339]], "O": [[7.356, 7.583, 3.569], [3.659, 10.746, 2.665], [4.839, 8.887, 3.945], [7.948, 2.782, 4.51], [1.306, 5.747, 0.201], [10.592, 1.909, 5.331], [0.831, 10.711, 1.543], [1.454, 5.621, 4.257], [3.074, 9.094, 0.761], [5.358, 8.529, 6.954], [8.509, 4.503, 1.036], [7.972, 2.935, 9.734], [7.374, 0.559, 8.566], [8.011, 10.095, 3.809], [8.373, 4.999, 3.564], [5.112, 2.365, 4.29], [10.683, 10.064, 9.219], [6.245, 0.601, 2.686], [5.01, 2.699, 9.169], [3.351, 0.804, 5.667], [2.325, 0.787, 10.01], [0.225, 8.41, 0.328], [6.545, 5.366, 8.916], [1.932, 2.525, 1.296], [6.48, 6.973, 0.547], [10.541, 3.216, 2.89], [10.664, 10.263, 6.449], [6.165, 5.54, 2.582], [2.718, 9.03, 6.981], [9.0, 6.599, 10.637], [4.26, 7.302, 2.215], [2.819, 4.089, 9.489], [2.151, 8.749, 9.2], [1.444, 4.468, 6.549], [4.363, 4.995, 4.173], [6.565, 6.053, 5.602], [4.102, 3.394, 6.508], [6.825, 3.468, 6.913], [0.715, 7.353, 6.104], [2.567, 3.109, 4.549], [4.132, 3.904, 1.239], [8.586, 10.563, 10.633], [10.35, 1.958, 10.651], [7.642, 8.441, 8.574], [9.817, 1.661, 7.808], [1.653, 7.633, 2.396], [7.848, 8.483, 6.004], [4.546, 5.804, 7.478], [10.193, 6.542, 2.479], [8.489, 5.784, 7.405], [6.679, 2.995, 2.162], [2.137, 8.97, 4.337], [8.465, 8.521, 1.362], [8.3, 0.522, 6.058], [10.262, 7.572, 8.413], [3.761, 7.108, 5.408], [9.941, 4.772, 5.682], [8.89, 1.396, 2.146], [4.758, 1.289, 0.624], [3.703, 6.545, 10.114], [9.848, 8.316, 4.276], [1.966, 6.299, 8.32], [5.754, 9.602, 1.146], [10.275, 4.586, 8.922], [4.988, 8.583, 9.392], [5.783, 0.051, 5.854]], "Si": [[4.976, 0.208, 1.736], [9.888, 0.902, 6.357], [2.359, 5.592, 9.785], [3.774, 2.294, 5.277], [8.279, 8.613, 4.448]]}}, "run_times": ["melt and quench on the learned potential PET-MAD-S 1.6 (with VASP's single points, to correct its pressure), 6 runs (96 to 103 atoms): 3,744 to 7,792 s each on 4 vCPUs (AMD EPYC, Intel Xeon).", "r²SCAN+rVV10 relaxation in VASP, 6 runs (96 to 103 atoms): 332 to 2,267 s each on 16 vCPUs (AMD EPYC, Intel Xeon).", "r²SCAN response to a field in VASP, 4 runs (96 to 103 atoms): 1,593 to 3,016 s each on 16 vCPUs (AMD EPYC, Intel Xeon).", "r²SCAN response to a field in VASP (again, by damped steps, as the Born charges had missed their sum rule) (97 atoms): 5,295 s on 16 vCPUs (AMD EPYC).", "r²SCAN+rVV10 force constants in VASP, 4 runs (96 to 103 atoms): 659 to 1,319 s each on 16 vCPUs (AMD EPYC).", "r²SCAN+rVV10 elastic constants in VASP, 6 runs (96 to 103 atoms): 1,036 to 1,570 s each on 16 vCPUs (AMD EPYC).", "HSE06 levels in VASP, 4 runs (96 to 103 atoms): 246 to 378 s each on 16 vCPUs (AMD EPYC, Intel Xeon).", "r²SCAN optical spectrum in VASP, 4 runs (96 to 103 atoms): 970 to 1,243 s each on 16 vCPUs (AMD EPYC)."]}